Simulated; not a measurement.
{"formula": "Pm2TbIn3Te6", "space_group": "C2/m", "property": "relaxed structure and formation energy", "method": {"name": "r²SCAN+rVV10", "program": "our DFT code"}, "notes": ["A learned potential took the relaxation's first steps, and DFT finished it. No distortion of lower symmetry was looked for, except any that an order of spins or orbitals brings, so the crystal may be unstable against one.", "The values with spin–orbit coupling rest on a further run, with no atom moved. All the others leave it out. In our tests on six compounds, our DFT code and VASP differed by 0.01 eV per atom on average in the coupling's effect on the formation energy. The coupling's change in the states at the Fermi level is from a coarse mesh of k-points, which in our tests left it up to 0.06 per eV per atom off.", "The hull is built from a list of measured and predicted phases of these elements, in the same method. Most of those were relaxed by a learned potential and then loosely by DFT, which in a few left the potential's cell as it was.", "The density takes Pm's mass number as 145.", "A label such as In1 counts that element's sites, in the structure's order.", "Our list of phases has no other structure of this formula, so none was compared.", "Pm and Tb are calculated as trivalent, with their 4f electrons held in the core, so those moments and levels are left out. Their PAW files are pslibrary's, regenerated with an added f projector that was set by agreement with VASP.", "Holding 4f in the core leaves false steps in formation energy from one lanthanide to the next. The energy above the hull mostly cancels these steps. A frozen 4f shell overstates the lanthanides' contraction.", "Promethium has no stable isotope, so this crystal is radioactive.", "Its values with spin–orbit coupling are our DFT code's without it, plus the changes that VASP finds in r²SCAN, since our DFT code can't add it with our PAW files that hold 4f electrons in the core."], "caution": "Some of these results are doubtful; see the notes after them.", "values": {"formation_energy_eV_per_atom": -1.151, "energy_above_hull_meV_per_atom": 31, "band_gap_eV": 0.0, "states_at_fermi_level_per_eV_per_atom": 0.02, "unenhanced_sommerfeld_coefficient_mJ_per_K2_per_mol_of_atoms": 0.06, "density_g_per_cm3": 6.33, "volume_Å3_per_atom": 34.06, "magnetic_order_without_4f_moments": "none", "formation_energy_with_spin_orbit_eV_per_atom": -1.137, "band_gap_with_spin_orbit_eV": 0.0, "states_at_fermi_level_with_spin_orbit_per_eV_per_atom": 0.03, "dimensions_of_bonding": 3, "is_polar": false, "nearest_neighbours_Å": {"Tb–Te": 3.1, "Pm–Te": 3.15, "In–Te": 3.36}, "neighbours": {"Pm": "6 Te (4 at 3.15 and 2 at 3.16 Å) [PmTe₆ octahedron]", "Tb": "6 Te (4 at 3.10 and 2 at 3.11 Å) [TbTe₆ octahedron]", "In1": "6 Te (4 at 3.36 and 2 at 3.39 Å) [InTe₆ octahedron, angles 81 to 99°]", "In2": "6 Te (4 at 3.36 and 2 at 3.39 Å) [InTe₆ octahedron, angles 81 to 98°]", "Te1": "1 Tb at 3.11 Å, 2 Pm at 3.16 Å and 3 In (2 at 3.36 and 1 at 3.39 Å)", "Te2": "1 Tb at 3.10 Å, 2 Pm at 3.15 Å and 3 In (2 at 3.36 and 1 at 3.39 Å)"}, "lowest_mixture_of_other_formulas": [{"formula": "Pm2Te3", "space_group": "Pnma", "share_of_atoms": 0.417, "formation_energy_eV_per_atom": -1.732, "structure_is_by_analogy": true}, {"formula": "In4Te3", "space_group": "Pnnm", "share_of_atoms": 0.292, "formation_energy_eV_per_atom": -0.377, "structure_is_from": "the Materials Project"}, {"formula": "Tb2Te3", "space_group": "Fddd", "share_of_atoms": 0.208, "formation_energy_eV_per_atom": -1.684, "structure_is_from": "the Materials Project"}, {"formula": "In", "share_of_atoms": 0.083}], "energy_above_that_mixture_meV_per_atom": 31}, "structure": {"cell": {"a": 7.671, "b": 13.283, "c": 8.42, "beta": 107.66}, "sites": [["Pm", "4g", 0, 0.3335, 0], ["Tb", "2a", 0, 0, 0], ["In", "2d", 0, 0.5, 0.5], ["In", "4h", 0, 0.168, 0.5], ["Te", "4i", 0.2523, 0, 0.7726], ["Te", "8j", 0.2391, 0.1641, 0.2256]], "relaxed_in": "r²SCAN+rVV10", "before_relaxation": {"source": "a calculated one from the Alexandria database", "space_group": "C2/m", "cell": {"a": 7.748, "b": 13.42, "c": 8.514, "beta": 107.68}, "sites": [["Pm", "4g", 0, 0.3336, 0], ["Tb", "2a", 0, 0, 0], ["In", "2d", 0, 0.5, 0.5], ["In", "4h", 0, 0.1681, 0.5], ["Te", "4i", 0.2534, 0, 0.7753], ["Te", "8j", 0.2385, 0.1642, 0.2232]]}}, "notes_on_the_results": {"notes": ["The states at the Fermi level are averaged over about 0.1 eV. Its bands overlap so little that this average may be what gives it most of them, so they and the Sommerfeld coefficient are only rough.", "Through its 6 Te, Pm shares edges with 3 Pm, 3 Tb and 6 In, and corners with 6 In. Through its 6 Te, Tb shares edges with 6 Pm and 6 In, and corners with 6 In. Through its 6 Te, each In shares edges with 4 Pm, 2 Tb and 6 In, and corners with 4 Pm and 2 Tb.", "The formation energy is relative to double hcp Pm, hcp Tb (taken without spin, though weak 5d moments would lower that metal by about 20 meV per atom in r²SCAN with 4f frozen), fcc In and trigonal Te.", "No lower state came from starting with parallel spins.", "It has no gap, as the valence and conduction bands overlap, by at least 0.09 eV.", "In VASP's r²SCAN it has no gap with spin–orbit coupling, as the valence and conduction bands overlap by at least 0.12 eV. Without it there is none, as they overlap by at least 0.09 eV. The two overlaps come from different k-points, so a change in them needn't all be the coupling's.", "Its bands, in r²SCAN+rVV10, touch or overlap only slightly, and that functional can close a real gap."], "on_the_method": {"known_error": "On compounds with a large volume per atom in our tests, it missed measured formation enthalpies by 0.06 eV per atom and volumes by 1.7% on average. Its competing phases and elements may have used any of our builds. Put on one zero, their energies agreed within 0.13 meV per atom in nine of ten, but about one magnetic run in fifty ended in another state."}}, "run_times": {"relaxation_and_ground_state": ["The learned potential PET-OMat, first guess at the structure, which DFT may not use (12 atoms): 8 s on 4 vCPUs (Intel Xeon).", "Our DFT code, r²SCAN+rVV10 single point (12 atoms, 3×3×3 k-mesh, spin-polarised): 19 s on 4 vCPUs (AMD EPYC).", "Our DFT code, r²SCAN+rVV10 single point, 4 runs (12 atoms): from 6 s (100 k-points, light settings) to 26 s (128 k-points) on 16 vCPUs (Intel Xeon), summing to 54 s.", "Our DFT code, r²SCAN+rVV10 relaxation, 2 runs (12 atoms): 12 s (48 k-points, 6 steps) and 26 s (240 k-points, 2 steps) on 16 vCPUs (Intel Xeon).", "Our DFT code, r²SCAN+rVV10 single point with band energies, 2 runs (12 atoms, 5×5×5 k-mesh): 10 s (bands at 55 k-points) and 16 s (bands at 196 k-points) on 16 vCPUs (AMD EPYC)."]}}